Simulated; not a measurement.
{"formula": "YSF", "space_group": "P4/nmm", "property": "surface energy and band edges", "of": {"face": "(1 0 0)", "termination": "YSF, with YSF at 1.89 Å beneath it as cut"}, "method": {"name": "r²SCAN on a slab, with HSE06 for the band edges that are marked so", "program": "dft", "known_error": "In our tests on ten faces, ionisation energies were on average 0.4 eV off in HSE06 and 0.8 in r²SCAN, and up to 1.1 and 1.7 too low (MgO), and seven faces' affinities 0.3 and 0.4 eV off on average, and up to 0.9 and 1.2; the surface energy is untested."}, "notes": ["The cut breaks 15.5 Y–S (2.81 Å) and 7.8 Y–F (2.44 Å) bonds per nm², for the two new faces together.", "The slab is bare and stoichiometric. A learned potential (PET-OMat) chose its cut and starting positions, from which r²SCAN relaxed it, with its middle held. A reconstruction may have been missed.", "The remaining notes are on the crystal's structure and ground state.", "The gap in r²SCAN is typically 20 to 30% too narrow, by our tests."], "caution": "Some of these results are doubtful; see the notes after them.", "structure": {"origin_choice": 2, "cell": {"a": 3.777, "c": 6.822}, "sites": [["Y", "2c", 0.25, 0.25, 0.227], ["S", "2c", 0.25, 0.25, 0.6457], ["F", "2a", 0.75, 0.25, 0]], "relaxed_in": "r²SCAN", "starting_structure": "a calculated one from the Materials Project", "slab": {"atoms": 36, "thickness_A": 22.7, "surface_cell": {"a": 3.78, "b": 6.82, "gamma": 90.0}}}, "values": {"surface_energy_J_per_m2": 0.9, "ionisation_energy_eV": 5.81, "electron_affinity_eV": 4.04, "ionisation_energy_hse06_eV": 6.18, "electron_affinity_hse06_eV": 3.9, "gap_at_face_eV": 1.77, "tensile_surface_stress_averaged_over_directions_N_per_m": 0.7, "outer_atoms_move_out_from_slab_middle_A": {"Y": -0.08, "S": 0.07, "F": 0.9}}, "ground_state": {"method": "r²SCAN", "program": "dft", "energy_above_hull_meV_per_atom": 0, "magnetic_order": "none"}, "notes_on_the_results": {"notes": ["Relaxing moves F atoms by up to 1.7 Å, so the values are of a face that has rearranged, and may no longer end as it was cut.", "The remaining notes are on the crystal's structure and ground state.", "Only estimates put some other structures of this formula higher, so one may still be lower. They rest partly on a stored DFT result in the DFT code's r²SCAN, and partly on a structure that a learned potential relaxed, and DFT didn't."]}, "run_times": {"this_property": ["The learned potential PET-OMat, first guess at the structure, which DFT may not use (6 atoms): 7 s on 4 vCPUs (Intel Xeon).", "The learned potential PET-OMat, screening and relaxations of candidate slabs, 3 runs (at most 128 atoms): from 40 s (1 face) to 2.3 min (12 faces) on 16 vCPUs, summing to 3.6 min.", "r²SCAN relaxation in a fixed cell, 2 runs (25 k-points, cell with vacuum): 9 s (12 atoms, 4 steps) and 14 s (18 atoms, 2 steps) on 4 vCPUs (AMD EPYC).", "r²SCAN relaxation in a fixed cell, 5 runs (cell with vacuum): from 11 s (36 atoms, 15 k-points, 5 steps) to 82 s (48 atoms, 10 k-points, 10 steps) on 16 vCPUs (AMD EPYC), summing to 2.4 min.", "r²SCAN single point, 10 runs: from 6 s (6 atoms, 144 k-points) to 29 s (24 atoms, 18 k-points, cell with vacuum) on 4 vCPUs (AMD EPYC), summing to 2.0 min.", "r²SCAN single point, 4 runs (cell with vacuum): from 13 s (30 atoms, 18 k-points) to 27 s (48 atoms, 12 k-points) on 16 vCPUs (AMD EPYC), summing to 72 s.", "r²SCAN single point with band energies, 3 runs (cell with vacuum): from 10 s (18 atoms, 36 k-points, bands at 23 k-points) to 47 s (42 atoms, 18 k-points, bands at 26 k-points) on 16 vCPUs (AMD EPYC), summing to 85 s.", "r²SCAN single point with band energies, 2 runs (6 atoms, bands at 1 k-point): 5 s (108 k-points) and 5 s (64 k-points) on 4 vCPUs (AMD EPYC).", "HSE06 single point (6 atoms, 108 k-points): 7 s on 16 vCPUs (AMD EPYC).", "HSE06 single point, 3 runs (cell with vacuum): from 36 s (12 atoms, 16 k-points) to 4.1 min (30 atoms, 8 k-points) on 16 vCPUs (AMD EPYC), summing to 7.7 min.", "Together these used 4.6 vCPU-hours.", "These runs were for 4 cuts of its faces together."]}}